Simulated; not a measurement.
{"formula": "YCoGe3", "space_group": "I4mm", "property": "plasma frequency and Fermi velocity", "method": {"name": "r²SCAN", "program": "The DFT code and BoltzTraP2 26.3.1", "known_error": "In our tests on 28 metals, its plasma frequencies missed the measured ones by 13% in the median and were mostly too high, most of all in the magnets Fe and FeSn, at 1.7 and 2.6 times the measured."}, "notes": ["BoltzTraP2 interpolated the bands from 556 irreducible k-points. The sums over the Fermi surface are at 300 K, without spin–orbit coupling. The plasma frequency is Drude's, unscreened. All electrons are taken to have one mean free path λ, which isn't calculated. Correlations that make electrons heavier are left out.", "The remaining notes are on the crystal's structure and ground state.", "r²SCAN puts the magnetic metals Cr, Fe and Co too low in energy beside many of their compounds, so one that has been made can seem unstable, most of all where that element is among its competing phases."], "structure": {"cell": {"a": 4.236, "c": 9.738}, "sites": [["Y", "2a", 0, 0, 0], ["Co", "2a", 0, 0, 0.332], ["Ge", "2a", 0, 0, 0.5615], ["Ge", "4b", 0, 0.5, 0.238]], "relaxed_in": "r²SCAN", "starting_structure": "a calculated one from the Alexandria database"}, "values": {"plasma_frequency_eV": 3.54, "rms_fermi_velocity_1e5_m_per_s": 5.29, "resistivity_times_mean_free_path_1e-16_ohm_m2": 21.7, "lowest_plasma_frequency_eV": 3.53, "highest_plasma_frequency_eV": 3.56, "resistivity_times_mean_free_path_along_best_axis_1e-16_ohm_m2": 18.9, "resistivity_times_mean_free_path_along_worst_axis_1e-16_ohm_m2": 23.4}, "ground_state": {"method": "r²SCAN", "program": "dft", "energy_above_hull_meV_per_atom": 31, "magnetic_order": "none"}, "notes_on_the_results": {"notes": ["The plasma frequency is 3.53 eV in the ab plane and 3.56 along c, with a root mean square of 3.54. On their own k-mesh, these sums have 0.30 states per eV and atom at the Fermi level.", "The resistivity times λ is 23.4 × 10⁻¹⁶ Ω m² in the ab plane and 18.9 along c, with a harmonic mean of 21.7.", "The remaining notes are on the crystal's structure and ground state.", "The crystal lies 31 meV per atom above another structure of this formula, one built by analogy with a form of YNiGe₃, in space group Cmmm."]}, "run_times": {"this_property": ["r²SCAN single point with band energies, 4 runs (5 atoms, 512 k-points): from 21 s (bands at 89 k-points) to 49 s (bands at 320 k-points) on 4 vCPUs, summing to 2.0 min.", "r²SCAN single point with band energies (5 atoms, 512 k-points, bands at 556 k-points): 15 s on 16 vCPUs (Intel Xeon).", "BoltzTraP2, band interpolation and Boltzmann transport, 3 runs (5 atoms, 3 bands): from 6 s (89 irreducible k-points) to 7 s (556 irreducible k-points) on 4 vCPUs (AMD EPYC), summing to 19 s.", "Together these used 13 vCPU-minutes."]}}